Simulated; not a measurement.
{"formula": "Sc2O3", "space_group": "C2/m", "property": "point defect", "of": {"defect": "Sc vacancy", "site": ["Sc", "4i", 0.1917, 0, 0.1365]}, "method": {"name": "r²SCAN supercell at one k-point, searched from several starting structures in PBEsol, corrected for its size, and set against HSE06's band edges", "program": "VASP 6.6.1, with our DFT code for the band edges and the permittivity, and pydefect 0.10.1 for the correction", "known_error": "This sort of defect wasn't checked systematically, but donors' levels deeper than 0.1 eV were 0.4 eV from measured ones on average, and anion vacancies' 0.6 eV, and localised holes were up to 0.8 eV too deep; formation energies were 0.5 eV off for Schottky and Frenkel pairs, nearly all in halides, and a like calculation of neutral oxygen vacancies was 0.8 eV off."}, "notes": ["At a charge of −1 or above, the vacancy's holes can bond the anions around it in many ways. So further starting structures brought those anions together, or moved one towards the empty site. The most promising new structures, if any, were also relaxed in r²SCAN, and count where it finds them clearly lower. A still lower one isn't ruled out.", "The remaining notes are on the crystal's structure and ground state.", "The gap in r²SCAN is typically 20 to 30% too narrow, by our tests."], "caution": "Some of these results are doubtful; see the notes after them.", "structure": {"cell": {"a": 13.244, "b": 3.192, "c": 7.995, "beta": 100.61}, "sites": [["Sc", "4i", 0.1358, 0, 0.4867], ["Sc", "4i", 0.1917, 0, 0.1365], ["Sc", "4i", 0.4689, 0, 0.184], ["O", "2a", 0, 0, 0], ["O", "4i", 0.033, 0, 0.6586], ["O", "4i", 0.2907, 0, 0.3785], ["O", "4i", 0.3263, 0, 0.0349], ["O", "4i", 0.3741, 0, 0.7206]], "relaxed_in": "r²SCAN", "starting_structure": "a calculated one from the Open Quantum Materials Database"}, "values": {"host_band_gap_eV": 5.23, "stable_charges": [3, 1, -2, -3], "further_charges_may_be_stable": true, "transition_levels": [{"charges": "+3/+1", "above_valence_band_eV": 0.73, "below_conduction_band_eV": 4.5}, {"charges": "+1/-2", "above_valence_band_eV": 1.05, "below_conduction_band_eV": 4.18}, {"charges": "-2/-3", "above_valence_band_eV": 1.34, "below_conduction_band_eV": 3.89, "kind": "hole localised at the defect"}], "formation_energy_with_fermi_level_at_valence_band_top_eV": {"+3": 2.92, "+2": 4.11, "+1": 4.37, "0": 5.8, "-1": 6.63, "-2": 7.52, "-3": 8.86}, "formation_energy_with_fermi_level_in_mid_gap_eV": 1.02, "growth_for_these_energies": {"favours_the_defect": "most", "chemical_potentials_from_elements_at_0_K_eV": {"Sc": -7.83}, "in_equilibrium_with": ["O₂ gas at 1000 K and 1 bar"]}, "opposite_growth": {"chemical_potentials_from_elements_at_0_K_eV": {"Sc": -0.08}, "in_equilibrium_with": ["solid Sc₂O from OQMD"], "adds_to_formation_energy_eV": 7.75}, "unpaired_electrons": {"+3": 0, "+1": 0, "-2": 1, "-3": 0}, "capture_of_a_carrier": {"charge_before": 1, "captures": "electron", "zero_phonon_line_eV": 3.81, "relaxation_energy_eV": 3.11, "mean_phonon_energy_meV": 39, "huang_rhys_factor": 80.3, "classical_barrier_to_nonradiative_capture_eV": 0.04, "emission_peak_if_radiative_eV": null, "emission_width_at_300_K_eV": null}}, "ground_state": {"method": "r²SCAN", "program": "our DFT code", "energy_above_hull_meV_per_atom": 66, "magnetic_order": "none"}, "notes_on_the_results": {"notes": ["Charges from +3 to −3 were calculated, in a supercell of 75 atoms whose images lie 9.5 Å apart. There, at one mean-value k-point, away from Γ, VASP relaxed 62 defect structures with PBEsol, and then, with r²SCAN, the best at each charge that the defect held. A relaxation stops, often at its first step in the second functional, once it is predicted to gain under 4 meV more in the first or 8 meV in the second, and that gain is counted. One that runs out of steps may have up to 50 meV left. The size correction (after Kumagai and Oba) uses a static permittivity of 22 to 26 by axis. Of three sites it is on the one that is lowest at a charge of −3, by 0.24 and 0.58 eV in PBEsol. Its other charges were started only there, and on another site its levels may differ.", "Aligned by the mean electrostatic potential, HSE06's valence-band top lies 0.66 eV below r²SCAN's, and its conduction-band bottom 0.50 eV above r²SCAN's, whose gap is 4.06 eV with the supercell's settings. Unless it is said below, a deep level stays put while those edges move, so its depth changes by that edge's shift.", "The level (+3/+1) takes more than one electron at once (negative U), and there the charge +2 lies 0.46 eV higher. The level (+1/−2) takes more than one electron at once (negative U), and there the charge 0 lies 0.37 eV higher and −1 lies 0.16 eV higher. At the level (−2/−3) the hole is localised on a single O (one with 3 Sc neighbours). Its energy is taken from the orbital that it empties, in the distorted cell with that orbital filled, since r²SCAN would spread it out, and moves with the valence-band top from r²SCAN to HSE06.", "At a charge of −3, its 6 nearest O (at first 2.09 to 2.23 Å away) move about 0.15 Å outwards. At a charge of +1, one O atom nearby moves 1.8 Å, into the empty site, and then has 2 O at 1.45 Å. At a charge of +3, one O atom nearby moves 1.8 Å, into the empty site, and then has 2 O at 1.45 Å, while one other O atom moves 1.0 Å, and 5 atoms have between them formed 3 O–O bonds of 1.45 to 1.49 Å. At a charge of −2 the defect has the localised hole. 65% of its orbital is on one O, with 6% on another O nearby. The first O's 3 bonds to Sc, of 1.97 to 2.00 Å, lengthen by between 0.08 and 0.12 Å. Farther out, one O at 2.62 Å moves most, by 0.13 Å.", "At a charge of −1 it or the atoms near it can rearrange, but the best such structure that was found misses being stable by 0.16 eV where it comes nearest: its 6 nearest O (at first 2.09 to 2.23 Å away) move by up to 0.3 Å outwards and 0.5 Å inwards, and two O have formed a bond of 1.51 Å.", "At a charge of +1 the defect can capture an electron from the conduction-band bottom, which frees 3.81 eV. The atoms then move, by 7.2 amu^½ Å in mass-weighted distance, and give 3.11 eV to phonons, so the emission peaks at 0.70 eV. Of that relaxation, 0.31 eV is the correction for the cell's size, mostly for the ions' polarisation beyond it. The motion and its forces are only those within the cell. By the forces that set off that motion, the phonons' mean energy is 39 meV, and so the Huang–Rhys factor is 80. That makes the band 0.82 eV wide at half its height in the cold, and 1.03 eV at 300 K. The two states' parabolas cross 0.04 eV up, which is the classical barrier to capture without light. Any error in HSE06's gap passes into these energies. This capture is at the level (+1/0), 1.42 eV above the valence-band top and 3.81 eV below the conduction-band bottom. That isn't among the levels above, since the state at a charge of 0 misses being stable by 0.37 eV where it comes nearest. In that state, with one unpaired electron and 70% of the atoms' spin on two O, its 6 nearest O (at first 2.09 to 2.23 Å away) move by up to 0.2 Å outwards and 0.6 Å inwards, and two O have formed a bond of 1.42 Å. Stiff modes rule the phonons' mean energy, so the Huang–Rhys factor is a lower bound. By these energies so much of what the capture frees goes to phonons that it would hardly give light, so its peak and width are only for information. The electron is taken from its band's edge, though by this method it first traps itself in this crystal, by perhaps 0.24 eV, which would lower the zero-phonon line by as much. In our tests in GaN, this method's emission peaks were 0.15 to 0.9 eV too low.", "A separate search, for the crystal's neutral vacancies, which our DFT code relaxed from a learned potential's guesses, found this defect lower, with a formation energy at the valence-band top of 4.94 eV at a charge of 0, though perhaps on another site. So a stable charge or a level may be missing or wrong here. By this method a hole also traps itself in the perfect crystal, by 0.45 eV, so no more than the rest of its depth binds it to the defect.", "O₂ is taken as no richer than at 1000 K and 1 bar, and all else is at 0 K. With the Fermi level less than 2.28 eV below the conduction-band bottom its energy is below zero, so it would form until it had pushed the Fermi level back.", "Only the nearest neighbours are listed, so longer bonds may be left out. HSE06 often makes so wide a gap too narrow, by a few tenths of an eV or, in the widest, by over 2 eV, so levels may lie further from one edge or both than is given, and one just inside the true gap may be missed. The edges' error also passes into the formation energies of charged states, and of those with a shallow or localised carrier.", "The remaining notes are on the crystal's structure and ground state.", "The crystal lies 66 meV per atom above another structure of this formula, a measured one (COD 4501808) in space group Ia-3."]}, "run_times": {"this_property": ["Our DFT code, r²SCAN single point (15 atoms, 60 k-points): 5 s on 4 vCPUs (Intel Xeon 6975P-C).", "Our DFT code, HSE06 single point with band energies (15 atoms, 36 k-points, bands at 4 k-points): 59 s on 16 vCPUs (AMD EPYC).", "Our DFT code, r²SCAN single point with band energies (15 atoms, 144 k-points, bands at 4 k-points): 13 s on 4 vCPUs (Intel Xeon 6975P-C).", "Our DFT code, r²SCAN DFPT Γ-point phonons, permittivity and Born charges with their ground state (15 atoms, 60 k-points, further k-points of its own for the field's response): 23 s on 16 vCPUs (AMD EPYC).", "pydefect, finite-size charge corrections, 77 runs: 2 to 4 s each on 4 vCPUs, summing to 3.0 min.", "Its runs, timed or not, include those on the perfect crystal, and any on an element, but not those behind its hull of competing phases."]}}